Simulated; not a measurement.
{"formula": "Hf5Co4Rh", "space_group": "P4/mmm", "property": "magnetic moments under pressure", "method": {"name": "r²SCAN, from cells of slightly less and more volume with the shape and atoms relaxed, at 0 K", "program": "dft", "known_error": "In our tests of r²SCAN on three strongly magnetic metals, the net moment's fall with pressure was within 12% of the measured one in two of them, but three times too small in YFe₂, and in 29 crystals whose d ln m/d ln V was 1 or more, another meta-GGA found no magnetic order in half, and typically differed by a factor of two in the rest."}, "notes": ["The values leave out spin–orbit coupling.", "The remaining notes are on the crystal's structure and ground state.", "r²SCAN puts the magnetic metals Cr, Fe and Co too low in energy beside many of their compounds, so one that has been made can seem unstable, most of all where that element is among its competing phases.", "r²SCAN can give a metal moments that are too large, or that the real one lacks, and can choose the wrong order."], "caution": "The crystal's structure or ground state is in some doubt; see the notes after the results.", "structure": {"cell": {"a": 3.191, "c": 15.917}, "sites": [["Hf", "1a", 0, 0, 0], ["Hf", "2g", 0, 0, 0.1981], ["Hf", "2g", 0, 0, 0.3958], ["Co", "2h", 0.5, 0.5, 0.099], ["Co", "2h", 0.5, 0.5, 0.299], ["Rh", "1d", 0.5, 0.5, 0.5]], "relaxed_in": "r²SCAN", "starting_structure": "a calculated one from the Alexandria database"}, "values": {"log_moment_slope_with_log_volume": 1.5, "hydrostatic_bulk_modulus_GPa": 158}, "ground_state": {"method": "r²SCAN", "program": "dft", "energy_above_hull_meV_per_atom": 12, "magnetic_order": "ferromagnetic", "kind_of_order_is_decided_in_this_method": false}, "notes_on_the_results": {"notes": ["With 2% less and more volume (steps of 0.02 in ln V), and the shape and atoms relaxed, in the same magnetic order, the pressure changes by +3.30 and −3.04 GPa, which is a bulk modulus of 158 GPa. Each 1% of volume changes a by 0.34% and c by 0.33%.", "The integral of the spin density's size, which is 0.78 μB per atom, changes by −3.00% when squeezed and by +3.01% when stretched, so d ln m/d ln V is 1.50. The net moment changes by −0.007 and 0.000 μB per formula unit.", "The remaining notes are on the crystal's structure and ground state.", "The magnetic order is undecided, since the lowest states are too close to rank with confidence."]}, "run_times": {"this_property": ["r²SCAN relaxation in a fixed cell, 5 runs (10 atoms, 512 k-points, spin-polarised): from 26 s (1 step) to 65 s (3 steps) on 16 vCPUs (Intel Xeon), summing to 4.0 min."]}}